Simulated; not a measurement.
{"formula": "Ba4Hf3O10", "space_group": "I4/mmm", "property": "point defect", "of": {"defect": "Al on Hf's site", "site": ["Hf", "4e", 0, 0, 0.1394]}, "method": {"name": "HSE06 supercell at one k-point, with the atoms held where r²SCAN left them after a search in PBEsol, and corrected for its size", "program": "VASP 6.6.1, with our DFT code for the band gap and the permittivities, and pydefect 0.10.1 for the correction", "known_error": "Only two deep acceptors' levels were checked, which were 0.06 and 0.13 eV deeper than measured; it binds localised holes less deeply than our study in r²SCAN, by up to 2 eV in the widest gaps."}, "notes": ["Charges from +1 to −1 were calculated, in a supercell of 85 atoms whose images lie 9.3 Å apart. There, at one mean-value k-point, away from Γ, VASP relaxed nine defect structures with PBEsol, and then, with r²SCAN, the best at each charge that the defect held. A relaxation stops, often at its first step in the second functional, once it is predicted to gain under 4 meV more in the first or 8 meV in the second, and that gain is counted. One that runs out of steps may have up to 50 meV left. The size correction (after Kumagai and Oba) uses a static permittivity of 24 to 35 by axis. Of two sites it is on the one that is lowest at a charge of −1, by 0.04 eV in PBEsol. Its other charges were started only there, and on another site its levels may differ.", "This Al has no valence electron left to give once the defect's charge is −1, so at +1 the further holes are on the host's atoms, some of which may have formed a new bond. Only the nearest neighbours are listed, so longer bonds may be left out.", "The remaining notes are on the crystal's structure and ground state.", "The gap in r²SCAN is typically 20 to 30% too narrow, by our tests."], "caution": "Some of these results are doubtful; see the notes after them.", "values": {"host_band_gap_eV": 5.19, "stable_charges": [1, -1], "transition_levels": [{"charges": "+1/-1", "above_valence_band_eV": 0.95, "below_conduction_band_eV": 4.24}]}, "structure": {"cell": {"a": 4.175, "c": 30.163}, "sites": [["Ba", "4e", 0, 0, 0.2963], ["Ba", "4e", 0, 0, 0.4312], ["Hf", "2a", 0, 0, 0], ["Hf", "4e", 0, 0, 0.1394], ["O", "4c", 0, 0.5, 0], ["O", "4e", 0, 0, 0.0693], ["O", "4e", 0, 0, 0.2082], ["O", "8g", 0, 0.5, 0.1386]], "relaxed_in": "r²SCAN", "starting_structure": "a calculated one from the Alexandria database"}, "ground_state": {"method": "r²SCAN", "program": "our DFT code", "energy_above_hull_meV_per_atom": 0, "magnetic_order": "none"}, "notes_on_the_results": {"notes": ["VASP then ran HSE06 on four of the defect's structures and on the perfect cell, with the atoms held. Those are the states that were stable in r²SCAN or might become so, and the hybrid hasn't tested any other charge. The valence-band top is the perfect cell's highest level, moved by r²SCAN's step from its k-point to the true top, and the gap of 5.2 eV is HSE06's by our DFT code. These values leave out spin–orbit coupling, which narrows the ground state's gap by 0.04 eV.", "As the Fermi level rises through the gap, the defect's charge goes from +1 to −1. (+1/−1) lies 0.95 eV above the valence-band top and 4.24 eV below the conduction-band bottom. It takes more than one electron at once (negative U), and there the charge 0 lies 0.12 eV higher.", "Counting from the valence-band top, the study from r²SCAN's energies, in the same gap, has (+1/0) unsettled at 0.53 eV; (0/−1) at 1.15 eV. That study's energy at a charge of 0 isn't plain r²SCAN's, whose self-interaction tends to spread a carrier. The trapped hole's energy is taken from its orbital, as calculated in the same structure without that carrier.", "At a charge of −1, it has 6 O at 1.98 to 2.04 Å, where Hf had 6 O at 2.08 to 2.11 Å. At a charge of +1, it has 6 O at 1.82 to 2.04 Å, where Hf had 6 O at 2.08 to 2.11 Å, and lies 0.3 Å off the site, and one O atom has moved 0.9 Å off its site.", "At a charge of +1, HSE06 leaves a force of 0.7 eV/Å, net of any in the perfect cell, on an atom, so that state might gain up to some tenths of an eV by relaxing. With self-interaction taken out, the study in r²SCAN traps a hole 1.15 eV from the valence-band top, at a charge of 0. Methods can differ by half an eV or more on such a carrier, even on one structure.", "HSE06 often makes so wide a gap too narrow, by a few tenths of an eV or, in the widest, by over 2 eV, so levels may lie further from one edge or both than is given, and one just inside the true gap may be missed."]}, "run_times": {"this_property": ["Our DFT code, r²SCAN single point (17 atoms, 49 k-points): 12 s on 4 vCPUs (AMD EPYC).", "Our DFT code, HSE06 single point with band energies (17 atoms, 25 k-points, bands at 3 k-points): 51 s on 16 vCPUs (AMD EPYC).", "Our DFT code, r²SCAN single point with band energies (17 atoms, 81 k-points, bands at 4 k-points): 15 s on 4 vCPUs (AMD EPYC).", "Our DFT code, r²SCAN DFPT Γ-point phonons, permittivity and Born charges with their ground state (17 atoms, 49 k-points, further k-points of its own for the field's response): 48 s on 16 vCPUs (AMD EPYC).", "pydefect, finite-size charge corrections, 18 runs: 2 to 4 s each on 4 vCPUs (AMD EPYC), summing to 47 s.", "Its runs, timed or not, include those on the perfect crystal, and the semilocal search for the defect's structures."]}}